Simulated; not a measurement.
{"formula": "Li2FeF6", "space_group": "P4_2/mnm", "property": "relaxed structure and formation energy", "method": {"name": "r²SCAN+U (U = 2.5 eV on Fe)", "program": "dft", "known_error": "On oxides and halides with a U in our tests, it missed measured formation enthalpies by 0.03 eV per atom and volumes by 1% on average. Its competing phases and elements may have used any of our builds. Put on one zero, their energies agreed within 0.13 meV per atom in nine of ten, but about one magnetic run in fifty ended in another state."}, "notes": ["A learned potential took the relaxation's first steps, and DFT finished it. No distortion of lower symmetry was looked for, except any that an order of spins or orbitals brings, so the crystal may be unstable against one.", "The hull is built from a list of measured and predicted phases of these elements, in the same method. Most of those were relaxed by a learned potential and then loosely by DFT, which in a few left the potential's cell as it was.", "The energies of the metals with a U, and of O₂, F₂ and Cl₂, each have a shift that is fitted to measured formation enthalpies.", "In our tests on fluorides of Cr and Co, the method favoured the metal's higher valence by about 0.2 eV per metal atom, which bears on the energy above the hull.", "A label such as F1 counts that element's sites, in the structure's order.", "The formation energy is relative to bcc Li, Fe's fitted energy and F₂'s fitted energy.", "The relaxed crystal is itself among the listed phases, one from the Materials Project.", "Its gap is called direct or indirect in the zone of the magnetic cell, which is twice as large as the crystal's primitive cell and folds its bands.", "In our tests on five chlorides and bromides, the gap in r²SCAN with a U was up to 1.5 eV too narrow. We have tested no fluoride, whose gap may be several eV too narrow.", "r²SCAN+U can choose the wrong magnetic order, or give one to a crystal that really has none."], "caution": "Some of these results are doubtful; see the notes after them.", "values": {"formation_energy_eV_per_atom": -2.624, "energy_above_hull_meV_per_atom": 0, "band_gap_eV": 0.87, "gap_is_direct": false, "least_direct_gap_eV": 0.88, "density_g_per_cm3": 3.25, "volume_Å3_per_atom": 10.44, "magnetic_order": "antiferromagnetic", "kind_of_order_is_decided_in_this_method": true, "net_moment_μB_per_formula_unit": 0.0, "dimensions_of_bonding": 3, "is_polar": false, "nearest_neighbours_Å": {"Fe–F": 1.8, "Li–F": 1.9}, "neighbours": {"Li": "6 F (2 at 1.90, 2 at 2.07 and 2 at 2.08 Å) [LiF₆ octahedron, angles 73 to 98°]", "Fe": "6 F (4 at 1.80 and 2 at 1.94 Å) [FeF₆ octahedron, angles 86 to 94°]", "F1": "2 Li at 1.90 Å and 1 Fe at 1.94 Å", "F2": "1 Fe at 1.80 Å and 2 Li at 2.07 and 2.08 Å"}, "shortest_distances_of_other_pairs_Å": {"Li–Li": 2.64, "Li–Fe": 2.99}, "lowest_mixture_of_other_formulas": [{"formula": "Li3FeF6", "space_group": "Pna2_1", "share_of_atoms": 0.556, "formation_energy_eV_per_atom": -2.974, "structure_is_from": "the Materials Project"}, {"formula": "LiFeF6", "space_group": "R-3", "share_of_atoms": 0.444, "formation_energy_eV_per_atom": -2.188, "structure_is_by_analogy": true}], "energy_above_that_mixture_meV_per_atom": 0}, "structure": {"cell": {"a": 4.67, "c": 8.618}, "sites": [["Li", "4e", 0, 0, 0.3467], ["Fe", "2a", 0, 0, 0], ["F", "4f", 0.2933, 0.2933, 0], ["F", "8j", 0.3146, 0.3146, 0.347]], "relaxed_in": "r²SCAN+U (U = 2.5 eV on Fe)", "before_relaxation": {"source": "a calculated one from the Materials Project", "space_group": "P4_2/mnm", "cell": {"a": 4.641, "c": 8.558}, "sites": [["Li", "4e", 0, 0, 0.3455], ["Fe", "2a", 0, 0, 0], ["F", "4f", 0.2941, 0.2941, 0], ["F", "8j", 0.3134, 0.3134, 0.3467]]}}, "notes_on_the_results": {"notes": ["Through its 6 F, Li shares edges with 1 Li and 1 Fe, and corners with 4 Li (Li–F–Li 126°) and 4 Fe. Through its 6 F, Fe shares edges with 2 Li, and corners with 8 Li.", "Another structure of this formula, one from the Materials Project in space group C2, lies 3 meV per atom above the crystal, which counts as a tie, and has nearly the same volume.", "Occupations of the d shells' natural orbitals, out of 1 for each spin, with U = 2.5 eV on Fe: Fe, majority 0.99 × 4, 0.60 and minority 0.33, 0.28, 0.14 × 2, 0.13.", "The electrons with a U may settle in several states, and this is the lowest that a search found in this cell."]}, "run_times": {"relaxation_and_ground_state": ["The learned potential PET-OMat, first guess at the structure, which DFT may not use (18 atoms): 7 s on 4 vCPUs (AMD EPYC).", "r²SCAN+U single point, 9 runs (spin-polarised): from 11 s (18 atoms, 75 k-points) to 34 s (36 atoms, 32 k-points, light settings) on 4 vCPUs (Intel Xeon), summing to 3.4 min.", "r²SCAN+U single point, 5 runs (spin-polarised): from 7 s (18 atoms, 256 k-points) to 39 s (36 atoms, 96 k-points) on 16 vCPUs, summing to 1.7 min.", "r²SCAN+U search for the lowest filling of the orbitals, 3 runs (spin-polarised, light settings): from 13 s to 97 s (both of those: 18 atoms, 18 k-points) on 4 vCPUs (Intel Xeon), summing to 2.6 min.", "r²SCAN+U relaxation, 2 runs (18 atoms, spin-polarised): 8 s (100 k-points, 8 steps) and 11 s (75 k-points, 6 steps) on 16 vCPUs.", "r²SCAN+U single point (18 atoms, 64 k-points, light settings): 13 s on 4 vCPUs (Intel Xeon).", "r²SCAN+U single point with band energies, 2 runs (36 atoms, 96 k-points, spin-polarised): 24 s (bands at 26 k-points) and 1.9 min (bands at 87 k-points) on 16 vCPUs.", "Together these used 95 vCPU-minutes."]}}